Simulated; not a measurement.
{"formula": "Mg2Ga2Te5", "space_group": "P-3m1", "property": "relaxed structure and formation energy", "method": {"name": "r²SCAN+rVV10", "program": "dft", "known_error": "On layered crystals in our tests, it missed measured formation enthalpies by 0.08 eV per atom and volumes by 1.9% on average. Its competing phases and elements may have used any of our builds. Put on one zero, their energies agreed within 0.13 meV per atom in nine of ten, but about one magnetic run in fifty ended in another state."}, "notes": ["A learned potential took the relaxation's first steps, and DFT finished it. No distortion of lower symmetry was looked for, except any that an order of spins or orbitals brings, so the crystal may be unstable against one.", "The values with spin–orbit coupling rest on a further run, with no atom moved. All the others leave it out.", "The hull is built from a list of measured and predicted phases of these elements, in the same method. Most of those were relaxed by a learned potential and then loosely by DFT, which in a few left the potential's cell as it was.", "A label such as Te1 counts that element's sites, in the structure's order.", "The formation energy is relative to hcp Mg, α-Ga and trigonal Te.", "Our list of phases has no other structure of this formula, so none was compared.", "Its two gaps alone don't show whether spin–orbit coupling has inverted the bands.", "With spin–orbit coupling a gap in r²SCAN+rVV10 is usually too narrow, unless the bands are inverted, so it needn't be nearer the real one than the gap without."], "caution": "Some of these results are doubtful; see the notes after them.", "values": {"formation_energy_eV_per_atom": -0.647, "energy_above_hull_meV_per_atom": 26, "cohesive_energy_eV_per_atom": 3.12, "band_gap_eV": 0.44, "gap_is_direct": true, "least_direct_gap_eV": 0.44, "density_g_per_cm3": 5.14, "volume_Å3_per_atom": 29.66, "magnetic_order": "none", "formation_energy_with_spin_orbit_eV_per_atom": -0.64, "band_gap_with_spin_orbit_eV": 0.2, "least_direct_gap_with_spin_orbit_eV": 0.2, "dimensions_of_bonding": 2, "is_polar": false, "nearest_neighbours_Å": {"Ga–Te": 2.53, "Mg–Te": 2.85}, "neighbours": {"Mg": "6 Te (3 at 2.85 and 3 at 2.99 Å) [MgTe₆ octahedron, angles 87 to 95°]", "Ga": "4 Te (1 at 2.53 and 3 at 2.71 Å) [GaTe₄ tetrahedron, angles 102 to 116°]", "Te1": "6 Mg at 2.99 Å", "Te2": "3 Ga at 2.71 Å", "Te3": "1 Ga at 2.53 Å and 3 Mg at 2.85 Å"}, "lowest_mixture_of_other_formulas": [{"formula": "MgGa2Te4", "space_group": "I-4", "share_of_atoms": 0.778, "formation_energy_eV_per_atom": -0.572, "structure_is_by_analogy": true}, {"formula": "MgTe", "space_group": "P6_3mc", "share_of_atoms": 0.222, "formation_energy_eV_per_atom": -1.029, "structure_is_from": "the Materials Project"}], "energy_above_that_mixture_meV_per_atom": 26}, "structure": {"cell": {"a": 4.216, "c": 17.342}, "sites": [["Mg", "2d", "1/3", "2/3", 0.1], ["Ga", "2d", "1/3", "2/3", 0.6683], ["Te", "1a", 0, 0, 0], ["Te", "2d", "1/3", "2/3", 0.3998], ["Te", "2d", "1/3", "2/3", 0.814]], "relaxed_in": "r²SCAN+rVV10", "before_relaxation": {"source": "a calculated one, made by putting other elements into a structure from the Materials Project or the Crystallography Open Database and relaxing it with the learned potential PET-OMat", "space_group": "P-3m1", "cell": {"a": 4.282, "c": 18.047}, "sites": [["Mg", "2d", "1/3", "2/3", 0.0968], ["Ga", "2d", "1/3", "2/3", 0.6797], ["Te", "1a", 0, 0, 0], ["Te", "2d", "1/3", "2/3", 0.3868], ["Te", "2d", "1/3", "2/3", 0.822]]}}, "notes_on_the_results": {"notes": ["With a gap as narrow as this crystal's, r²SCAN+rVV10 can put the wrong valley lowest, as it does in Ge.", "Through its 6 Te, Mg shares edges with 9 Mg, and corners with 3 Mg (Mg–Te–Mg 180°) and 3 Ga. Through its 4 Te, Ga shares corners with 3 Mg and 6 Ga (Ga–Te–Ga 102°).", "The strongest bonds, judged by their lengths, form layers, and the shortest contact between those is Te–Te at 4.24 Å.", "No moments survive from a start with parallel spins.", "The band gap is direct, at Γ. The valence bands are as high at a point near k = (0.08, 0, 0.22), to within 0.01 eV. Here k is in the reciprocal axes of the conventional cell.", "In r²SCAN+rVV10, a gap as narrow as this crystal's is often half the real one, or less."]}, "run_times": {"relaxation_and_ground_state": ["r²SCAN+rVV10 single point, 2 runs (9 atoms): 9 s (72 k-points) and 10 s (36 k-points, spin-polarised) on 4 vCPUs (AMD EPYC).", "r²SCAN+rVV10 relaxation, 2 runs (9 atoms): 10 s (225 k-points, 2 steps) and 13 s (98 k-points, 8 steps) on 16 vCPUs (AMD EPYC).", "r²SCAN+rVV10 single point with band energies (9 atoms, 144 k-points, bands at 72 k-points): 9 s on 16 vCPUs (AMD EPYC).", "r²SCAN+rVV10 single point with band energies, 5 runs (9 atoms, 144 k-points): from 11 s (bands at 12 k-points) to 14 s (bands at 9 k-points) on 4 vCPUs (AMD EPYC), summing to 60 s.", "r²SCAN+rVV10+SOC single point with band energies, 2 runs (9 atoms, 72 k-points): 10 s (bands at 9 k-points) and 10 s (with a search for the band edges over many further k-points) on 16 vCPUs (AMD EPYC).", "Together these used 19 vCPU-minutes."]}}